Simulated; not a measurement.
{"subject": "Diffusion of one Bi adatom on bare α-Al₂O₃(0001)", "series": ["Adatoms on bare α-Al₂O₃(0001), in which the adatom changes", "Bi adatoms on bare faces of compounds and semiconductors, in which the substrate changes"], "substrate": "The cell has Al₅₆O₈₄ and one adatom, in 12.58 × 12.58 Å at 120°, and is 22.3 Å high. The slab was cut from the bulk crystal, with 4 Al–O₃–Al layers, of which the lowest is held. Its back is bare. Its lattice constants are r²SCAN+rVV10's. The clean slab was relaxed in each semilocal method, also from one random shake, which found nothing lower by over 0.02 eV.", "method": {"r²SCAN+rVV10": "Plane-wave PAW in the DFT code, with a cutoff of 570 eV (the middle of a smooth one), 2 × 2 k-points centred on Γ, Gaussian smearing of 0.01 eV extrapolated to zero, and a dipole correction. Spin is collinear, with a free moment. Each site and saddle is converged to 0.03 eV/Å on DFT's own forces, and each saddle's DFT curvature along its path is negative or nearly zero, unless a doubt says otherwise. Forces had an SCF tolerance of 1e-6 eV an atom, which is looser than the default. Each energy had the default, and the program's search for lower electronic states.", "rev-vdW-DF2": "Converged in the same way in the same cell, with a cutoff of 510 eV. Its points began at r²SCAN+rVV10's, and it had no search of its own for other sites or paths.", "PBEsol": "Converged in the same way in the same cell, with a cutoff of 510 eV. Its points began at r²SCAN+rVV10's, and it had no search of its own for other sites or paths.", "HSE06+D3(BJ)": "Single points on r²SCAN+rVV10's structures, at 510 eV, with the search for lower electronic states. D3 has its published weights, under which its coefficients can jump along a path, so the barriers are HSE06's without it. Only each route's highest saddle was repeated.", "search": "The learned potential PET-MAD-S v1.6.0 and then PET-OMat-S v1.0.0, corrected to this case's 82 r²SCAN+rVV10 points, proposed the structures. From 11 unlike places it found 2 sites and traced 5 paths between sites. Exchange with the surface's atoms isn't covered. Every energy here is DFT's, but which sites a saddle joins, and the stability of each point in other directions, rest on that corrected potential. One more round let routes stop at minima beneath the surface that lie above the lowest site, and gave no clearly lower route on the corrected potential.", "left_out": "The energies have no zero-point or thermal part, and no spin–orbit coupling. The cell is neutral, and the surface has no defects but those named."}, "known_errors": ["Against 87 measured barriers on flat faces, mostly of metals, r²SCAN+rVV10's median error is 26% (0.08 eV), more often too high than too low, which misses our mark of 20%. Between cases that share an adatom or a substrate and differ by over 0.1 eV, it has the right order in 169 of 186 pairs, with a mean error of 47% of the mean difference. The measurements have errors too, and those of different laboratories sometimes differ severalfold. Only 9 of them aren't on metals (Ge(001), Si(001), TiO2(110), graphene), and there the median error is 31% (0.09 eV), or 26% in PBEsol.", "Against 26 measured adsorption energies of metal atoms, nearly all on metals, r²SCAN+rVV10's median error is 26% (0.53 eV; always guessing the measured median gives 15%), and it binds too strongly in 21. That misses our mark of 10%.", "A harder search from other starts, begun on another potential, was made for 19 random cases of this sort (4 slower ones, on the less symmetric faces above all, had not ended, and may do worse). It changed 1 of 18 barriers by over 0.03 eV (+0.12 eV), and 3 more had a value in only one of the searches. Rearranged structures are only met by chance, and it met one over 0.1 eV below the usual search's lowest in 4 of those cases. In one its lowest site was 0.1 eV (3%) lower.", "Thicker or wider slabs of this sort weren't tried with an adatom."], "meanings": "An adsorption energy is from the clean slab and the free atom, and is negative where the atom binds. A barrier for hopping is the highest saddle on the lowest route that was found from the adatom's lowest site to a copy of it, less that site's energy. A structure counts as rearranged, and not as a site, if an atom of the slab has left its place, or if the adatom lies over 2 Å below where it would touch the slab from above (by covalent radii).", "energies_eV": {"barrier for hopping, in the easiest direction": {"r²SCAN+rVV10": 0.431, "rev-vdW-DF2": 0.38, "PBEsol": 0.401, "HSE06": 0.422}, "adsorption energy": {"r²SCAN+rVV10": -0.89, "rev-vdW-DF2": -1.104, "PBEsol": -1.0, "HSE06+D3(BJ)": -1.045}}, "agreement_between_methods": ["The barrier for hopping spans 0.051 eV among these 4 methods, or 12% of their mean size.", "The adsorption energy spans 0.214 eV among these 4 methods, or 21% of their mean size.", "They agree on the sign of each energy that more than one of them gives."], "rates_per_second": {"about": "At 25, 100, 250 and 400 °C, for crossing one copy of that saddle from the site that its barrier counts from, by transition-state theory with no tunnelling or recrossing. Every method takes r²SCAN+rVV10's prefactors, which treat the adatom alone, on a held slab, as a quantum harmonic oscillator. The prefactors haven't been checked against measurements, and an error of 0.1 eV in a barrier changes a rate 49-fold at 25 °C and 5.6-fold at 400 °C.", "hopping, in the easiest direction": {"prefactor": "1.1e12, 1.1e12, 1.1e12, 1.1e12 (from vibrations of 0.9, 1.7 and 3.5 THz at the site, and 1.7 and 3.0 THz across the saddle)", "r²SCAN+rVV10": "5.7e4, 1.7e6, 7.7e7, 6.5e8", "rev-vdW-DF2": "4.2e5, 8.1e6, 2.4e8, 1.6e9", "PBEsol": "1.8e5, 4.2e6, 1.5e8, 1.1e9", "HSE06": "8.1e4, 2.2e6, 9.5e7, 7.6e8", "fastest_over_slowest": "7.3, 4.9, 3.1, 2.4"}}, "routes_in_r²SCAN+rVV10": {"barrier for hopping, in the easiest direction": "Routes of this height span the whole plane. On the corrected potential one of them has 4 moves, of 2.6, 0.4, 1.7 and 0.4 Å, and advances by (4.5, -1.6) Å."}, "sites_and_saddles_in_r²SCAN+rVV10": {"lowest site": {"nearest_neighbours_A": "1 O at 2.29, 1 Al at 2.72", "height_over_the_clean_slab's_outermost_atom_A": 2.11, "most_displaced_atom_of_the_slab": "Al, by 0.41 Å", "adatom's_Bader_charge_e": 0.02, "adatom's_Hirshfeld_moment_muB": 0.87, "cell's_moment_muB": 1.0, "highest_filled_and_lowest_empty_level_at_the_sampled_k_points_from_the_vacuum_eV": {"r²SCAN+rVV10": [-4.84, -3.02], "HSE06+D3(BJ)": [-5.06, -2.84]}, "atoms_around_the_adatom_A": "Bi 0.00 0.00 0.00; O -0.15 -0.40 -2.25; Al 0.13 -2.10 -1.71; O 0.77 2.04 -2.29; O 2.39 0.02 -2.25; Al -0.79 2.64 -2.02; O -2.06 1.56 -2.27; Al -1.69 0.04 -3.16; Al 1.03 0.57 -3.47; O -2.79 -1.05 -2.25; O 1.66 -2.62 -2.28; O -1.16 -3.09 -2.26"}, "saddle of the hop": {"energy_over_the_lowest_site_eV": 0.431, "nearest_neighbours_A": "1 O at 2.60, 1 O at 2.64, 1 Al at 2.72", "height_over_the_clean_slab's_outermost_atom_A": 2.15, "most_displaced_atom_of_the_slab": "Al, by 0.39 Å", "adatom's_Bader_charge_e": 0.03, "adatom's_Hirshfeld_moment_muB": 0.84, "cell's_moment_muB": 1.0, "highest_filled_and_lowest_empty_level_at_the_sampled_k_points_from_the_vacuum_eV": {"r²SCAN+rVV10": [-4.59, -3.15], "HSE06+D3(BJ)": [-4.8, -2.85]}, "adatom's_rough_share_of_the_motion_along_the_path": 0.79, "atoms_around_the_adatom_A": "Bi 0.00 0.00 0.00; O -0.76 0.92 -2.31; O 1.04 -0.99 -2.21; Al 0.52 2.01 -1.76; O -1.54 -1.69 -2.31; Al -0.43 -0.59 -3.23; O 2.02 1.42 -2.36; Al 1.37 -2.67 -2.12; Al -3.12 -1.12 -2.13; O -3.38 0.54 -2.29; Al 2.27 -0.04 -3.45"}, "other site 1": {"energy_over_the_lowest_site_eV": 0.127, "nearest_neighbours_A": "1 O at 2.32, 1 Al at 2.82", "height_over_the_clean_slab's_outermost_atom_A": 2.1, "most_displaced_atom_of_the_slab": "Al, by 0.55 Å", "adatom's_Bader_charge_e": 0.09, "adatom's_Hirshfeld_moment_muB": 0.88, "cell's_moment_muB": 1.0, "highest_filled_and_lowest_empty_level_at_the_sampled_k_points_from_the_vacuum_eV": {"r²SCAN+rVV10": [-4.62, -2.8]}, "atoms_around_the_adatom_A": "Bi 0.00 0.00 0.00; O -0.63 0.48 -2.18; Al 2.22 -0.47 -1.67; O 1.00 -1.53 -2.35; O 2.02 1.13 -2.32; O -1.58 -1.94 -2.26; Al 0.52 1.58 -3.12; Al -0.38 -1.04 -3.44; Al -2.23 1.08 -2.66; O 0.09 3.10 -2.24; O -3.52 0.01 -2.27"}}, "clean_surface": {"band_edges_on_a_Γ_centred_3x3_mesh_from_the_vacuum_eV": {"r²SCAN+rVV10": [-6.64, -1.28], "HSE06+D3(BJ)": [-7.36, -1.19]}, "the_same_at_the_k_points_of_the_adatom's_runs,_which_can_miss_the_edges": {"r²SCAN+rVV10": [-6.65, -1.28], "HSE06+D3(BJ)": [-7.36, -1.19]}}, "free_atom": {"moment_muB": {"r²SCAN+rVV10": 3.0, "rev-vdW-DF2": 3.0, "PBEsol": 3.0, "HSE06+D3(BJ)": 3.0}}, "run_times": ["r²SCAN+rVV10 relaxation of a clean slab (140 atoms): 122 s on 16 vCPUs (AMD EPYC).", "search for sites and paths on the learned potential PET-MAD-S v1.6.0 (141 atoms): 950 s on 16 vCPUs (AMD EPYC).", "r²SCAN+rVV10 single points that steer the search in the DFT code, 21 runs (141 atoms): 122 to 768 s each on 16 vCPUs (AMD EPYC, AMD EPYC 9755, Intel Xeon, Intel Xeon Platinum 8124M).", "search for sites and paths on the learned potential PET-OMat-S v1.0.0, corrected to the DFT points so far, 7 runs (141 atoms): 227 to 9,303 s each on 16 vCPUs (AMD EPYC).", "r²SCAN+rVV10 points that settle a minimum, and its search for lower states, in the DFT code, 2 runs (141 atoms): 295 to 552 s each on 16 vCPUs (AMD EPYC).", "r²SCAN+rVV10 points that settle a saddle, and its search for lower states, in the DFT code, 3 runs (141 atoms): 736 to 6,262 s each on 16 vCPUs (AMD EPYC, Intel Xeon).", "r²SCAN+rVV10 single point of a clean slab, with the search for lower states, in the DFT code (140 atoms): 86 s on 16 vCPUs (AMD EPYC).", "r²SCAN+rVV10 states of a free atom in the DFT code (1 atoms): 66 s on 8 vCPUs (AMD EPYC).", "r²SCAN+rVV10 single point of a clean slab, for its band edges, in the DFT code (140 atoms): 7 s on one H200.", "r²SCAN+rVV10 single points for the adatom's vibrations in the DFT code, 2 runs (141 atoms): 325 to 333 s each on 16 vCPUs (AMD EPYC).", "rev-vdW-DF2 relaxation of a clean slab, 2 runs (140 atoms): 38 to 156 s each on 16 vCPUs (AMD EPYC).", "rev-vdW-DF2 single point of a clean slab, with the search for lower states, in the DFT code (140 atoms): 111 s on 16 vCPUs (AMD EPYC).", "rev-vdW-DF2 states of a free atom in the DFT code (1 atoms): 38 s on 8 vCPUs (AMD EPYC).", "rev-vdW-DF2 points that settle a minimum, and its search for lower states, in the DFT code, 2 runs (141 atoms): 184 to 394 s each on 16 vCPUs (AMD EPYC, Intel Xeon).", "rev-vdW-DF2 points that settle a saddle, and its search for lower states, in the DFT code (141 atoms): 944 s on 16 vCPUs (AMD EPYC).", "PBEsol relaxation of a clean slab, 2 runs (140 atoms): 20 to 128 s each on 16 vCPUs (AMD EPYC).", "PBEsol single point of a clean slab, with the search for lower states, in the DFT code (140 atoms): 84 s on 16 vCPUs (AMD EPYC).", "PBEsol states of a free atom in the DFT code (1 atoms): 16 s on 8 vCPUs (AMD EPYC).", "PBEsol points that settle a minimum, and its search for lower states, in the DFT code, 2 runs (141 atoms): 191 to 222 s each on 16 vCPUs (AMD EPYC).", "PBEsol points that settle a saddle, and its search for lower states, in the DFT code (141 atoms): 728 s on 16 vCPUs (AMD EPYC).", "HSE06+D3(BJ) single point of a clean slab, with the search for lower states, in the DFT code (140 atoms): 36 s on one H200.", "HSE06+D3(BJ) states of a free atom in the DFT code (1 atoms): 33 s on 8 vCPUs (AMD EPYC).", "HSE06+D3(BJ) single point of a clean slab, for its band edges, in the DFT code (140 atoms): 9 s on one H200.", "HSE06+D3(BJ) single points, with the search for lower states, in the DFT code, 2 runs (141 atoms): 70 to 85 s each on one H100.", "r²SCAN+rVV10 single points for the adatom's vibrations in the DFT code (141 atoms): 27 s on one H100.", "rev-vdW-DF2 points that settle a saddle, and its search for lower states, in the DFT code (141 atoms): 62 s on one H100.", "PBEsol points that settle a saddle, and its search for lower states, in the DFT code (141 atoms): 88 s on one H100."]}